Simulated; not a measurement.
{"formula": "Bi3GaS6", "space_group": "Cmc2_1", "property": "spontaneous polarisation and its reversal", "method": {"name": "r²SCAN+rVV10, by the Berry phase along a path from a relaxed non-polar structure, at 0 K", "program": "The DFT code, with our own scripts for that structure, the path, the branch and the barrier", "known_error": "In our tests on 22 ferroelectric phases, the polarisation at 0 K was typically 28% from the one measured at finite temperature and usually too high, by half or more in all five with barriers under 5 meV per atom. At worst it was 6.6 times the measured one in SrBi₂Ta₂O₉ and 3.5 times in Sn₂P₂S₆, or 1.9 and 2.3 times other published values, which we took up only after seeing those misses. No measurement tests the barrier or the field."}, "notes": ["The polarisation by this route is the change from the reference, a non-polar structure halfway to the reversed crystal, on the one branch that the Berry phase follows over 7 points of a path from there to the crystal, which are interpolated and not relaxed. It is the charge that this route carries, and one that moves other atoms, or turns whole molecules, can give another size or the opposite sign.", "The reference was relaxed with its symmetry held, and is given with its own axes, origin and order of sites.", "The reference is the top of the path. Another route could be easier.", "The ideal field comes from the path's steepest slope of the energy against the polarisation, with the whole crystal turning over at once. Real crystals switch at far lower fields, by moving the walls between domains, if they don't break down first.", "Of six far references that were found, DFT was given only the two that a learned potential, PET-OMat, chose after relaxing each itself. No value here is the potential's.", "References were sought only in the crystal's primitive cell. An antipolar order that needs a larger cell wasn't tried, and could lie far lower, even below the crystal.", "Where a cation has a lone pair, as Pb, Bi and Sn can, r²SCAN can greatly overstate the polar distortion, as it did in PbTiO₃ and Sn₂P₂S₆.", "Spin–orbit coupling, which the path leaves out, may narrow the gap along it, and if it closes the gap the polarisation doesn't hold.", "Beside a near reference, a far one is taken for the top of the polar well only where a firm path with a low barrier leads to it.", "The remaining notes are on the crystal's structure and ground state.", "Without spin–orbit coupling, the gap in r²SCAN+rVV10 of a compound of Pb, Bi or Po can be far wider than the real one, as it is in PbTe and Bi₂Te₃.", "With spin–orbit coupling a gap in r²SCAN+rVV10 is usually too narrow, so it needn't be nearer the real one than the gap without."], "caution": "Some of these results are doubtful; see the notes after them.", "values": {"spontaneous_polarisation_μC_per_cm2": null, "switching_barrier_upper_bound_meV_per_atom": 222, "polar_well_depth_upper_bound_meV_per_atom": 222, "ideal_switching_field_upper_bound_MV_per_cm": 203, "polarisation_by_this_route_μC_per_cm2": 17.0, "its_components_along_the_axes_μC_per_cm2": {"c": 17.0}, "quanta_between_branches_μC_per_cm2": {"c": 21.5}, "shifts_along_the_polarisation_Å": {"Bi1": -0.19, "Bi2": 0.27, "Ga": 0.56, "S1": -0.21, "S2": -0.14, "S3": 0.06, "S4": 0.12}, "reference_band_gap_eV": 0.58, "reference_energy_above_the_crystal_meV_per_atom": 222, "reference_structure": {"space_group": "C2/c", "cell": {"a": 11.199, "b": 13.801, "c": 6.697, "beta": 98.04}, "sites": [["Bi", "4e", 0, 0.5994, 0.25], ["Bi", "8f", 0.1912, 0.1069, 0.7509], ["Ga", "4e", 0, 0.1341, 0.25], ["S", "4a", 0, 0, 0], ["S", "4c", 0.25, 0.25, 0], ["S", "8f", 0.1057, 0.2295, 0.4721], ["S", "8f", 0.1417, 0.4718, 0.4637]]}}, "structure": {"cell": {"a": 10.984, "b": 13.597, "c": 6.538}, "sites": [["Bi", "4a", 0, 0.1019, 0], ["Bi", "8b", 0.1861, 0.3959, 0.0706], ["Ga", "4a", 0, 0.3022, 0.6146], ["S", "4a", 0, 0.2798, 0.2744], ["S", "4a", 0, 0.4553, 0.7572], ["S", "8b", 0.1608, 0.028, 0.2877], ["S", "8b", 0.1639, 0.2353, 0.7826]], "relaxed_in": "r²SCAN+rVV10", "starting_structure": "a calculated one from the Alexandria database"}, "ground_state": {"method": "r²SCAN+rVV10", "program": "dft", "energy_above_hull_meV_per_atom": 34, "magnetic_order": "none"}, "notes_on_the_results": {"notes": ["The polarisation is given as this route's and not as the crystal's, since another route gives a different one, and might be the easier if the paths were relaxed.", "The shifts of the crystal's sites run from the reference to the crystal, and are measured from the mean of the S atoms. The largest shift in any direction is 1.13 Å, of Ga.", "The path has a gap at every point that was calculated.", "The search went on to far references, which take a large shear, or a shift of over 1.2 Å for some atom or 0.56 Å as a root mean square. Their paths' values are printed only for comparison, since a real crystal may well not switch by so long a route.", "A far one, in space group C2/c, lies 138 meV per atom above the crystal. Its unrelaxed path's barrier is 138 meV per atom, and it carries 15.1 μC/cm².", "A far one, in space group P-1, lies 113 meV per atom above the crystal. Its unrelaxed path's barrier is 320 meV per atom, and it carries 17.0 μC/cm²."]}, "run_times": {"this_property": ["r²SCAN+rVV10 relaxation, 6 runs (20 atoms): from 8 s (24 k-points, 2 steps) to 39 s (24 k-points, 16 steps) on 16 vCPUs (AMD EPYC), summing to 1.9 min.", "r²SCAN+rVV10 single point, 3 runs (20 atoms): from 11 s (90 k-points) to 13 s (80 k-points) on 16 vCPUs (AMD EPYC), summing to 37 s.", "r²SCAN+rVV10 single point with band energies, 7 runs (20 atoms): from 11 s (48 k-points, bands at 13 k-points) to 30 s (48 k-points, bands at 92 k-points) on 16 vCPUs (AMD EPYC), summing to 2.0 min.", "r²SCAN+rVV10 single point with Berry-phase polarisation, 26 runs (20 atoms): from 11 s to 30 s (both of those: 80 k-points) on 16 vCPUs, summing to 7.8 min.", "The learned potential PET-OMat, screening of polarisation-switching paths (20 atoms, 6 paths): 29 s on 4 vCPUs (AMD EPYC).", "Together these used 3.3 vCPU-hours."]}}